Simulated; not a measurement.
{"material": "amorphous Y₂O₃ on Si₃Ge", "family": "amorphous insulators on silicon, germanium and other cubic channels", "design": {"channel": "Si3Ge", "host": "Y", "guest": null, "share": 0.3, "nitrogen": 0}, "what": "one periodic stack of amorphous Y₂O₃ and Si₃Ge(001), with two interfaces", "formula": "Y44Ge24O82Si64", "method": "A stack is periodic, with two abrupt interfaces on Si₃Ge(001), and has no native oxide, interlayer, hydrogen or fixed charge. The insulator has just enough extra anions to take the electrons of the faces' cut bonds. The channel is an unstrained, ordered cell of eight atoms, and not a random alloy. The insulator was melted and quenched between the faces by the learned potential PET-MAD, with every mass set to 25 u, under restraints that keep the channel whole, its back bonds free of anions, the anions apart and the film unpolarised. Then r²SCAN relaxed it for up to about eight steps at one k-point, with the channel's inner planes held, and lined up the two sides by the potentials at their atoms. The insulator's edges are medians over 6 cells of the glass alone, which PET-MAD quenched and r²SCAN relaxed. They are from PBE0 with 1/ε∞ of exact exchange, in one snapshot of PET-MAD's zero-point and 300 K vibrations. The channel's edges are HSE06's at r²SCAN's lattice, with the valence edge raised as spin–orbit coupling raises r²SCAN's. The code is our DFT code, but for the channel's lattice and spin–orbit shift and the glass's ε∞, which are VASP's.", "check_against_measurements": {"summary": "This method failed its check, against internal photoemission from one group on 12 channels and photoemission from seven groups on silicon. Between channels, a change in the insulator's conduction edge over the channel's valence edge was 0.68 eV off (root mean square), where 0.5 was allowed and predicting no change gives 0.70. A change of insulator was 0.69 eV off for electrons, against 0.64, and 0.87 for holes, against 0.92. Without silica, both were about twice as far off as predicting no change. Against internal photoemission, the conduction edges of insulators other than silica lay 0.5 eV too low on silicon, on average, and 0.5 eV too high on germanium. Barriers for holes were 0.7 eV too high on average, and Al₂O₃'s and HfO₂'s on silicon 0.9 to 2.3 eV too high. Nine of the alloy channels weren't compared, SiGe among them. The channel's gap, which the barrier for electrons subtracts, is unchecked, as are the density, the permittivity and the bonds.", "properties": {}}, "caveats": ["The potential feels no long-range field, and it sets where the ions near the interface end up, and so the interface's dipole. Melting eight pairs again in r²SCAN moved their mean barriers by up to 0.7 eV, and the standard errors leave that out.", "A stack has a gap if r²SCAN gives it over 0.3 eV at its one k-point. The others are averaged in, and the mean is unsound if they are the majority.", "By our own rule, a cell is partly crystallised if its cations' strongest Bragg peak is over half a perfect crystal's. Glassy ones have 0.15 to 0.4 of it, and some lie between.", "The hybrid's gaps of these glasses can miss those of real films by about 2 eV either way. Silica's is 9.9 eV against a measured 8.9 (Afanas'ev and Stesmans, 2000)."], "against_photoemission": "This very pair wasn't compared. In the check's Y₂O₃ on Si, the insulator's conduction edge over the channel's valence edge is 0.13 eV below the median of 2 series of measurements (whose values span 0.4 eV), and the barrier for holes is 0.14 eV below the median of 2 series of measurements (whose values span 0.8 eV). This design may miss by another amount.", "this_stack": {"electron_barrier_ev": 1.549, "hole_barrier_ev": 2.999, "r2scan_gap_at_one_k_point_ev": 1.043}, "mean_of_all_stacks": {"electron_barrier_ev": 1.724, "hole_barrier_ev": 2.824, "percent_with_a_gap": 100.0}, "partly_crystallised": false, "strongest_bragg_peak_of_the_cations": 0.305, "mean_atom_of_the_channel_faces": {"bonds_to_insulator_anions": 2.062, "bonds_to_insulator_cations": 0.0, "bonds_along_the_face": 0.0, "share_with_under_four_bonds": 0.0}, "largest_force_left_ev_angstrom": 0.114, "quench_ps": 13.8, "structure_from_learned_potential": {"lattice_angstrom": [[10.99, 0.0, 0.0], [0.0, 10.99, 0.0], [0.0, 0.0, 31.236]], "sites_fractional": [["Si", 0.9656, 0.9741, 0.4432], ["Si", 0.2811, 0.2754, 0.4399], ["Si", 0.0314, 0.5215, 0.4413], ["Si", 0.2324, 0.7322, 0.4475], ["Si", 0.5337, 0.0036, 0.4473], ["Si", 0.7306, 0.22, 0.4439], ["Si", 0.466, 0.4976, 0.4409], ["Si", 0.776, 0.7564, 0.4419], ["Ge", 0.1284, 0.372, 0.3959], ["Si", 0.386, 0.1187, 0.4024], ["Ge", 0.1203, 0.8719, 0.4021], ["Si", 0.3668, 0.6343, 0.3962], ["Ge", 0.6236, 0.3775, 0.4032], ["Si", 0.8711, 0.1207, 0.3965], ["Ge", 0.6282, 0.8643, 0.3987], ["Si", 0.8867, 0.624, 0.3977], ["Si", 0.9975, 0.2469, 0.3526], ["Ge", 0.2511, 0.0007, 0.356], ["Si", 0.0025, 0.7511, 0.3525], ["Ge", 0.2512, 0.5033, 0.3506], ["Si", 0.5013, 0.2492, 0.355], ["Ge", 0.7469, 0.9966, 0.3515], ["Si", 0.4986, 0.7494, 0.3527], ["Ge", 0.7516, 0.4993, 0.3548], ["Si", 0.1236, 0.1264, 0.3079], ["Si", 0.3764, 0.3736, 0.3079], ["Si", 0.1236, 0.6264, 0.3079], ["Si", 0.3764, 0.8736, 0.3079], ["Si", 0.6236, 0.1264, 0.3079], ["Si", 0.8764, 0.3736, 0.3079], ["Si", 0.6236, 0.6264, 0.3079], ["Si", 0.8764, 0.8736, 0.3079], ["Si", 0.9986, 0.0014, 0.2648], ["Si", 0.2514, 0.2486, 0.2648], ["Si", 0.9986, 0.5014, 0.2648], ["Si", 0.2514, 0.7486, 0.2648], ["Si", 0.4986, 0.0014, 0.2648], ["Si", 0.7514, 0.2486, 0.2648], ["Si", 0.4986, 0.5014, 0.2648], ["Si", 0.7514, 0.7486, 0.2648], ["Ge", 0.1236, 0.3736, 0.2209], ["Si", 0.3764, 0.1264, 0.2209], ["Ge", 0.1236, 0.8736, 0.2209], ["Si", 0.3764, 0.6264, 0.2209], ["Ge", 0.6236, 0.3736, 0.2209], ["Si", 0.8764, 0.1264, 0.2209], ["Ge", 0.6236, 0.8736, 0.2209], ["Si", 0.8764, 0.6264, 0.2209], ["Si", 0.9986, 0.2486, 0.1759], ["Ge", 0.2514, 0.0014, 0.1759], ["Si", 0.9986, 0.7486, 0.1759], ["Ge", 0.2514, 0.5014, 0.1759], ["Si", 0.4986, 0.2486, 0.1759], ["Ge", 0.7514, 0.0014, 0.1759], ["Si", 0.4986, 0.7486, 0.1759], ["Ge", 0.7514, 0.5014, 0.1759], ["Si", 0.1236, 0.1264, 0.1319], ["Si", 0.3764, 0.3736, 0.1319], ["Si", 0.1236, 0.6264, 0.1319], ["Si", 0.3764, 0.8736, 0.1319], ["Si", 0.6236, 0.1264, 0.1319], ["Si", 0.8764, 0.3736, 0.1319], ["Si", 0.6236, 0.6264, 0.1319], ["Si", 0.8764, 0.8736, 0.1319], ["Si", 0.9997, 0.0001, 0.0881], ["Si", 0.255, 0.247, 0.0879], ["Si", 0.0056, 0.4981, 0.0861], ["Si", 0.2458, 0.7562, 0.0897], ["Si", 0.5, 0.9971, 0.0891], ["Si", 0.7536, 0.2467, 0.0881], ["Si", 0.499, 0.4979, 0.0904], ["Si", 0.7626, 0.7456, 0.0876], ["Ge", 0.1284, 0.3635, 0.0404], ["Si", 0.3784, 0.1201, 0.0445], ["Ge", 0.1043, 0.8573, 0.043], ["Si", 0.3778, 0.6311, 0.0502], ["Ge", 0.6165, 0.3649, 0.046], ["Si", 0.8843, 0.1312, 0.0423], ["Ge", 0.6301, 0.8706, 0.0466], ["Si", 0.9008, 0.6355, 0.04], ["Si", 0.0192, 0.2309, 0.9918], ["Ge", 0.2227, 0.0121, 0.003], ["Si", 0.0231, 0.686, 0.975], ["Ge", 0.2645, 0.507, 0.0013], ["Si", 0.5185, 0.217, 0.9981], ["Ge", 0.7389, 0.0135, 0.001], ["Si", 0.5235, 0.7239, 0.0066], ["Ge", 0.7412, 0.5127, 0.0084], ["O", 0.392, 0.5836, 0.6176], ["Y", 0.3472, 0.2641, 0.5483], ["O", 0.5644, 0.815, 0.8307], ["O", 0.9131, 0.2977, 0.7189], ["Y", 0.8082, 0.5999, 0.6332], ["Y", 0.5488, 0.1905, 0.7381], ["Y", 0.635, 0.5392, 0.7228], ["O", 0.5895, 0.5755, 0.7935], ["Y", 0.8813, 0.9525, 0.8168], ["O", 0.5605, 0.6157, 0.8876], ["O", 0.219, 0.2479, 0.4862], ["Y", 0.2077, 0.8628, 0.6435], ["O", 0.3141, 0.7693, 0.7827], ["Y", 0.334, 0.9542, 0.728], ["O", 0.7271, 0.6985, 0.4869], ["O", 0.729, 0.0901, 0.8233], ["Y", 0.0548, 0.6114, 0.8312], ["Y", 0.6409, 0.5385, 0.5286], ["Y", 0.0136, 0.2405, 0.4851], ["Y", 0.5355, 0.0112, 0.8202], ["O", 0.3034, 0.3252, 0.6137], ["O", 0.2895, 0.9699, 0.9526], ["O", 0.7731, 0.9512, 0.9502], ["O", 0.2517, 0.2477, 0.8854], ["O", 0.9362, 0.0497, 0.8814], ["O", 0.5598, 0.6961, 0.5622], ["O", 0.4877, 0.2548, 0.6758], ["O", 0.1501, 0.6061, 0.9759], ["Y", 0.2845, 0.2302, 0.809], ["Y", 0.9956, 0.0634, 0.7015], ["O", 0.9378, 0.0696, 0.7674], ["O", 0.9953, 0.4853, 0.6294], ["O", 0.2342, 0.65, 0.8692], ["O", 0.8017, 0.7626, 0.5893], ["O", 0.7936, 0.4893, 0.569], ["O", 0.982, 0.2752, 0.5521], ["O", 0.4547, 0.1037, 0.5623], ["Y", 0.2315, 0.8648, 0.8355], ["O", 0.9837, 0.4519, 0.4839], ["O", 0.142, 0.6814, 0.6714], ["O", 0.3345, 0.8237, 0.587], ["O", 0.5082, 0.9348, 0.4926], ["O", 0.8616, 0.2917, 0.8607], ["O", 0.3774, 0.4431, 0.8338], ["Y", 0.5012, 0.7496, 0.6355], ["O", 0.453, 0.2636, 0.9547], ["Y", 0.5869, 0.8296, 0.9027], ["Y", 0.5564, 0.4624, 0.9327], ["Y", 0.2876, 0.6296, 0.7224], ["O", 0.3764, 0.8336, 0.8828], ["O", 0.5577, 0.0352, 0.8918], ["O", 0.4513, 0.5255, 0.7088], ["O", 0.8617, 0.8729, 0.4587], ["O", 0.2841, 0.7772, 0.4936], ["Y", 0.5066, 0.4093, 0.6277], ["O", 0.4912, 0.2119, 0.8073], ["O", 0.9266, 0.6469, 0.9383], ["O", 0.4698, 0.7826, 0.9632], ["Y", 0.3596, 0.6343, 0.5454], ["Y", 0.0148, 0.4612, 0.7043], ["O", 0.8191, 0.8061, 0.7709], ["O", 0.8762, 0.6027, 0.7008], ["O", 0.2153, 0.1031, 0.5557], ["O", 0.6131, 0.6128, 0.9902], ["Y", 0.7298, 0.6953, 0.8208], ["O", 0.0817, 0.8109, 0.9529], ["O", 0.135, 0.6198, 0.457], ["Y", 0.6798, 0.842, 0.5358], ["Y", 0.984, 0.7569, 0.7225], ["Y", 0.5743, 0.3849, 0.8222], ["Y", 0.0453, 0.2247, 0.8784], ["O", 0.4826, 0.5732, 0.4847], ["O", 0.7565, 0.0113, 0.5573], ["O", 0.6406, 0.2458, 0.6089], ["O", 0.3227, 0.1595, 0.7444], ["O", 0.6769, 0.3403, 0.7608], ["O", 0.352, 0.512, 0.9514], ["Y", 0.8746, 0.2467, 0.7865], ["Y", 0.9883, 0.4749, 0.556], ["O", 0.2106, 0.4389, 0.6961], ["O", 0.1844, 0.5388, 0.5592], ["O", 0.7467, 0.4475, 0.9564], ["O", 0.7978, 0.2583, 0.4884], ["O", 0.6986, 0.1075, 0.7003], ["Y", 0.7663, 0.2643, 0.6674], ["Y", 0.0752, 0.1501, 0.6008], ["O", 0.0456, 0.9619, 0.6223], ["O", 0.618, 0.9247, 0.6397], ["O", 0.3809, 0.3792, 0.4542], ["O", 0.0821, 0.2472, 0.8108], ["Y", 0.2826, 0.7603, 0.9365], ["O", 0.6478, 0.7082, 0.6822], ["Y", 0.432, 0.658, 0.832], ["O", 0.6307, 0.1152, 0.4574], ["Y", 0.8805, 0.4613, 0.9029], ["O", 0.6266, 0.3324, 0.8867], ["O", 0.8661, 0.5701, 0.8443], ["O", 0.1306, 0.9166, 0.716], ["Y", 0.3336, 0.958, 0.5356], ["O", 0.6324, 0.1307, 0.9825], ["O", 0.3368, 0.0342, 0.6623], ["Y", 0.9253, 0.8689, 0.9122], ["Y", 0.2058, 0.5154, 0.6282], ["O", 0.528, 0.9838, 0.7495], ["O", 0.9699, 0.2899, 0.9479], ["O", 0.8734, 0.1511, 0.6228], ["Y", 0.6844, 0.8993, 0.7095], ["O", 0.0832, 0.6044, 0.761], ["O", 0.6857, 0.454, 0.6596], ["O", 0.1195, 0.1256, 0.9794], ["O", 0.3196, 0.044, 0.837], ["Y", 0.8427, 0.9385, 0.6169], ["Y", 0.3752, 0.1041, 0.909], ["Y", 0.5148, 0.0908, 0.6286], ["O", 0.0356, 0.8202, 0.8436], ["Y", 0.2834, 0.2485, 0.6824], ["O", 0.8736, 0.8997, 0.6868], ["Y", 0.7732, 0.2035, 0.5605], ["Y", 0.2596, 0.4508, 0.8905], ["O", 0.1046, 0.1934, 0.6669], ["Y", 0.7355, 0.1525, 0.8902], ["O", 0.494, 0.4203, 0.5556], ["O", 0.7745, 0.8303, 0.8711], ["O", 0.0697, 0.4477, 0.8787], ["O", 0.0124, 0.0456, 0.4846], ["O", 0.367, 0.7915, 0.6871]]}, "structure_after_r2scan": {"lattice_angstrom": [[10.99, 0.0, 0.0], [0.0, 10.99, 0.0], [0.0, 0.0, 31.236]], "sites_fractional": [["Si", 0.9655, 0.9759, 0.4397], ["Si", 0.2759, 0.2757, 0.4372], ["Si", 0.0285, 0.5185, 0.4394], ["Si", 0.2274, 0.7315, 0.4447], ["Si", 0.5246, 0.0097, 0.4456], ["Si", 0.7285, 0.2199, 0.4426], ["Si", 0.4623, 0.4983, 0.4386], ["Si", 0.772, 0.7606, 0.4413], ["Ge", 0.124, 0.371, 0.3943], ["Si", 0.3815, 0.1208, 0.4005], ["Ge", 0.1181, 0.872, 0.4], ["Si", 0.3654, 0.6356, 0.3948], ["Ge", 0.6232, 0.379, 0.4032], ["Si", 0.8683, 0.1226, 0.3954], ["Ge", 0.6225, 0.8665, 0.399], ["Si", 0.8823, 0.6244, 0.3979], ["Si", 0.9953, 0.2457, 0.3516], ["Ge", 0.2501, 0.0001, 0.3545], ["Si", 0.0003, 0.749, 0.352], ["Ge", 0.2501, 0.5026, 0.3501], ["Si", 0.5012, 0.25, 0.3544], ["Ge", 0.7451, 0.9954, 0.3512], ["Si", 0.4979, 0.7496, 0.3518], ["Ge", 0.7511, 0.4993, 0.3542], ["Si", 0.1236, 0.1264, 0.3079], ["Si", 0.3764, 0.3736, 0.3079], ["Si", 0.1236, 0.6264, 0.3079], ["Si", 0.3764, 0.8736, 0.3079], ["Si", 0.6236, 0.1264, 0.3079], ["Si", 0.8764, 0.3736, 0.3079], ["Si", 0.6236, 0.6264, 0.3079], ["Si", 0.8764, 0.8736, 0.3079], ["Si", 0.9986, 0.0014, 0.2648], ["Si", 0.2514, 0.2486, 0.2648], ["Si", 0.9986, 0.5014, 0.2648], ["Si", 0.2514, 0.7486, 0.2648], ["Si", 0.4986, 0.0014, 0.2648], ["Si", 0.7514, 0.2486, 0.2648], ["Si", 0.4986, 0.5014, 0.2648], ["Si", 0.7514, 0.7486, 0.2648], ["Ge", 0.1236, 0.3736, 0.2209], ["Si", 0.3764, 0.1264, 0.2209], ["Ge", 0.1236, 0.8736, 0.2209], ["Si", 0.3764, 0.6264, 0.2209], ["Ge", 0.6236, 0.3736, 0.2209], ["Si", 0.8764, 0.1264, 0.2209], ["Ge", 0.6236, 0.8736, 0.2209], ["Si", 0.8764, 0.6264, 0.2209], ["Si", 0.9986, 0.2486, 0.1759], ["Ge", 0.2514, 0.0014, 0.1759], ["Si", 0.9986, 0.7486, 0.1759], ["Ge", 0.2514, 0.5014, 0.1759], ["Si", 0.4986, 0.2486, 0.1759], ["Ge", 0.7514, 0.0014, 0.1759], ["Si", 0.4986, 0.7486, 0.1759], ["Ge", 0.7514, 0.5014, 0.1759], ["Si", 0.1236, 0.1264, 0.1319], ["Si", 0.3764, 0.3736, 0.1319], ["Si", 0.1236, 0.6264, 0.1319], ["Si", 0.3764, 0.8736, 0.1319], ["Si", 0.6236, 0.1264, 0.1319], ["Si", 0.8764, 0.3736, 0.1319], ["Si", 0.6236, 0.6264, 0.1319], ["Si", 0.8764, 0.8736, 0.1319], ["Si", 0.9992, 0.0018, 0.0879], ["Si", 0.2526, 0.2488, 0.0874], ["Si", 0.0029, 0.5009, 0.0853], ["Si", 0.2438, 0.759, 0.09], ["Si", 0.4975, 0.9983, 0.0892], ["Si", 0.7512, 0.2478, 0.0875], ["Si", 0.4961, 0.4992, 0.09], ["Si", 0.7606, 0.7479, 0.0866], ["Ge", 0.1235, 0.3652, 0.0395], ["Si", 0.3751, 0.1202, 0.044], ["Ge", 0.0999, 0.856, 0.0426], ["Si", 0.3721, 0.6326, 0.05], ["Ge", 0.612, 0.3661, 0.0452], ["Si", 0.8792, 0.1287, 0.0413], ["Ge", 0.6236, 0.8707, 0.0461], ["Si", 0.8961, 0.6357, 0.0375], ["Si", 0.0139, 0.2299, 0.9916], ["Ge", 0.2172, 0.0124, 0.0034], ["Si", 0.0093, 0.6806, 0.9713], ["Ge", 0.2544, 0.5126, 0.0008], ["Si", 0.514, 0.2189, 0.9982], ["Ge", 0.7303, 0.0127, 0.0002], ["Si", 0.5154, 0.725, 0.0059], ["Ge", 0.7328, 0.5139, 0.0072], ["O", 0.3715, 0.5914, 0.6154], ["Y", 0.3322, 0.2707, 0.5484], ["O", 0.5471, 0.819, 0.83], ["O", 0.8918, 0.3026, 0.7186], ["Y", 0.7936, 0.6033, 0.6317], ["Y", 0.5308, 0.193, 0.7381], ["Y", 0.6185, 0.5449, 0.7212], ["O", 0.5667, 0.5804, 0.7909], ["Y", 0.8589, 0.9524, 0.8158], ["O", 0.5494, 0.6172, 0.8856], ["O", 0.2191, 0.2469, 0.4842], ["Y", 0.1917, 0.8689, 0.6429], ["O", 0.2955, 0.7745, 0.7821], ["Y", 0.3149, 0.9589, 0.7281], ["O", 0.7181, 0.7083, 0.4867], ["O", 0.7079, 0.0919, 0.8222], ["Y", 0.0356, 0.6138, 0.8299], ["Y", 0.6246, 0.5452, 0.5286], ["Y", 0.0138, 0.2352, 0.4877], ["Y", 0.5132, 0.0137, 0.8201], ["O", 0.2856, 0.3306, 0.614], ["O", 0.2771, 0.9699, 0.9512], ["O", 0.7553, 0.9472, 0.9487], ["O", 0.2353, 0.2511, 0.8848], ["O", 0.9164, 0.05, 0.8797], ["O", 0.5434, 0.7016, 0.5617], ["O", 0.4716, 0.2606, 0.6756], ["O", 0.1386, 0.6016, 0.9705], ["Y", 0.2668, 0.2314, 0.8096], ["Y", 0.9768, 0.0661, 0.7005], ["O", 0.914, 0.0689, 0.7656], ["O", 0.9787, 0.4894, 0.6278], ["O", 0.2146, 0.6531, 0.8675], ["O", 0.7867, 0.7676, 0.5878], ["O", 0.7783, 0.4915, 0.5674], ["O", 0.9691, 0.2788, 0.5528], ["O", 0.4354, 0.1085, 0.5619], ["Y", 0.213, 0.8646, 0.8362], ["O", 0.9822, 0.448, 0.4823], ["O", 0.1267, 0.6863, 0.67], ["O", 0.3159, 0.8321, 0.5851], ["O", 0.4922, 0.946, 0.4912], ["O", 0.8459, 0.2895, 0.8593], ["O", 0.3604, 0.4486, 0.8348], ["Y", 0.483, 0.7538, 0.6349], ["O", 0.4473, 0.2645, 0.9545], ["Y", 0.5719, 0.833, 0.9023], ["Y", 0.5448, 0.4656, 0.9324], ["Y", 0.2712, 0.6344, 0.7206], ["O", 0.3621, 0.8291, 0.882], ["O", 0.5387, 0.0385, 0.8912], ["O", 0.4367, 0.5332, 0.7021], ["O", 0.8626, 0.8747, 0.4553], ["O", 0.2741, 0.7794, 0.4913], ["Y", 0.4869, 0.4176, 0.6287], ["O", 0.4723, 0.2167, 0.8073], ["O", 0.9146, 0.6447, 0.9333], ["O", 0.4585, 0.7833, 0.9626], ["Y", 0.3436, 0.6378, 0.5443], ["Y", 0.998, 0.4635, 0.704], ["O", 0.7972, 0.8068, 0.7693], ["O", 0.8611, 0.6063, 0.6989], ["O", 0.1952, 0.1138, 0.5548], ["O", 0.6065, 0.6167, 0.9881], ["Y", 0.7085, 0.6956, 0.8201], ["O", 0.0657, 0.8093, 0.951], ["O", 0.1317, 0.618, 0.4542], ["Y", 0.6622, 0.8487, 0.5358], ["Y", 0.9659, 0.7605, 0.7219], ["Y", 0.556, 0.3901, 0.8215], ["Y", 0.0284, 0.2238, 0.8779], ["O", 0.4732, 0.5732, 0.4829], ["O", 0.7431, 0.0177, 0.5562], ["O", 0.6228, 0.251, 0.6079], ["O", 0.3071, 0.1638, 0.7443], ["O", 0.6555, 0.3448, 0.7594], ["O", 0.3427, 0.5095, 0.951], ["Y", 0.8571, 0.2464, 0.7861], ["Y", 0.9726, 0.4784, 0.554], ["O", 0.1943, 0.4452, 0.6953], ["O", 0.1673, 0.5417, 0.5579], ["O", 0.7361, 0.4496, 0.9548], ["O", 0.7956, 0.2536, 0.4876], ["O", 0.6776, 0.1099, 0.6982], ["Y", 0.7464, 0.2694, 0.667], ["Y", 0.0609, 0.1583, 0.6025], ["O", 0.0293, 0.9694, 0.6219], ["O", 0.5996, 0.9282, 0.6374], ["O", 0.3751, 0.3809, 0.4494], ["O", 0.0637, 0.2437, 0.8098], ["Y", 0.2691, 0.7637, 0.9375], ["O", 0.6323, 0.7133, 0.6804], ["Y", 0.4134, 0.6619, 0.8323], ["O", 0.6248, 0.1183, 0.4551], ["Y", 0.8614, 0.4603, 0.8995], ["O", 0.6151, 0.3374, 0.8853], ["O", 0.8465, 0.567, 0.8403], ["O", 0.1127, 0.9204, 0.7141], ["Y", 0.3139, 0.9662, 0.5339], ["O", 0.627, 0.1327, 0.9811], ["O", 0.3187, 0.0407, 0.6619], ["Y", 0.9088, 0.8687, 0.9108], ["Y", 0.1874, 0.5203, 0.6271], ["O", 0.5097, 0.9869, 0.7489], ["O", 0.9631, 0.2876, 0.9474], ["O", 0.8571, 0.1564, 0.6228], ["Y", 0.6667, 0.9023, 0.7086], ["O", 0.0646, 0.6068, 0.7596], ["O", 0.6698, 0.4597, 0.658], ["O", 0.1168, 0.1271, 0.9787], ["O", 0.3018, 0.0441, 0.8365], ["Y", 0.8272, 0.9434, 0.6158], ["Y", 0.3605, 0.1126, 0.9109], ["Y", 0.4981, 0.096, 0.6282], ["O", 0.0157, 0.8225, 0.8411], ["Y", 0.267, 0.2542, 0.6829], ["O", 0.8558, 0.9021, 0.6853], ["Y", 0.7599, 0.2102, 0.5605], ["Y", 0.2391, 0.4564, 0.8909], ["O", 0.0869, 0.201, 0.6686], ["Y", 0.7172, 0.1538, 0.8892], ["O", 0.4751, 0.43, 0.5554], ["O", 0.7575, 0.8302, 0.8696], ["O", 0.0513, 0.4475, 0.8756], ["O", 0.0206, 0.0423, 0.481], ["O", 0.3494, 0.798, 0.6863]]}, "definitions": "The barrier for holes is the channel's valence edge less the insulator's, and that for electrons is the insulator's conduction edge less the channel's. By our own rule, the glass's valence edge passes over one filled level for every 20 anions, which in oxides usually puts it 0.2 to 0.7 eV under the highest, and with nitrogen can put it further. Its conduction edge passes over up to as many empty levels that are spread over fewer than ten atoms.", "run_times": ["r²SCAN and HSE06 on the channel's crystal in our DFT code (8 atoms): 120 s on 16 vCPUs (Intel Xeon).", "melt, quench and vibrations of the glass with PET-MAD, 6 runs (100 atoms): 794 to 1,457 s each on 4 vCPUs (AMD EPYC, Intel Xeon).", "r²SCAN relaxation of the glass in our DFT code, 6 runs (100 atoms): 71 to 793 s each on 16 vCPUs (AMD EPYC, Intel Xeon).", "levels of the glass in our DFT code, once with HSE06 and twice with dielectric-dependent PBE0, 6 runs (100 atoms): 268 to 374 s each on 16 vCPUs (AMD EPYC, Intel Xeon).", "melt and quench of the insulator on the channel with PET-MAD, 10 runs (214 atoms): 594 to 1,155 s each on 16 vCPUs (AMD EPYC, Intel Xeon).", "r²SCAN relaxation of the stack in our DFT code, 10 runs (214 atoms): 124 to 294 s each on 16 vCPUs (AMD EPYC, Intel Xeon)."]}